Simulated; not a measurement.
{"material": "amorphous Al₅₃Si₄₇ oxide", "family": "amorphous high-κ oxides", "design": {"base": "Al", "second": "Si", "second_percent": 47, "third": null, "third_percent": 0, "fourth": null, "fourth_percent": 0, "nitrogen": 0}, "nominal_atomic_percent": {"Al": 19.38, "O": 63.44, "Si": 17.18}, "method": "One cell of this glass, which learned potentials quenched from the melt and DFT then relaxed. One cell's values scatter about the glass's. Springs kept the hot anions from pairing. So fast a quench leaves more disorder than a real glass has, and the composition may really crystallise or unmix. VASP then calculated the cells in r²SCAN+rVV10 at one k-point, without spin. A cell counts as relaxed if no force is over 0.15 eV/Å. A learned potential proposes how the ions follow a strain or a field, and directions in which it slides are pinned. That can leave one cell's modulus a fifth too high. The moduli are Voigt's averages, an upper bound. Neighbours are counted within 1.32 times the cation's usual distance to its three nearest anions, and their means are over the cations. The mean bond length averages each kind of bond's median. The formation energy is from the elements' crystals and molecules, whose runs had their own cutoff and k-meshes, with no correction. The electrons' responses are plain r²SCAN's. The spectrum is of independent electrons on a finer mesh, with the empty bands raised by HSE06's shift. Tauc's line is fitted where α is 30,000 to 200,000 per cm, and no gap is given where it ends well below the cells' lowest transitions. The index is at 633 nm, from ε∞ in a finite field, with that spectrum's dispersion.", "check_against_measurements": {"summary": "Against measurements on dense films and bulk glasses of oxides and oxynitrides, this method's mean error, and its root-mean-square error in a change, were: density 1% low and 5% (45 cases); Young's modulus 18% low and 21% (29 cases); index 1% high and 3% (34 cases); dielectric constant κ 3% low and 37% (76 cases); Tauc gap 13% low and 23% (31 cases, and 1 with no value). Over amorphous materials of all sorts, they were 1% high and 2% for 50 bond lengths, and 1% high and 13% for 53 coordination numbers. No formation energy or thermal conductivity was compared.", "properties": {"density": {"bar": "met", "least_change_taken_as_resolved": "12%"}, "Young's modulus": {"bar": "missed, with an error in a change of 21% (23% among films), against a bar of 11% and 64% for predicting no change", "least_change_taken_as_resolved": "26%"}, "refractive index": {"bar": "missed, with an error in a change of 4.1% among films, against a bar of 3.5% and 19% for predicting no change", "least_change_taken_as_resolved": "7%"}, "dielectric constant κ": {"bar": "missed, with an error in a change of 37% (45% among films), against a bar of 15% and 90% for predicting no change", "least_change_taken_as_resolved": "57%"}, "Tauc gap": {"bar": "missed, with an error in a change of 23%, against a bar of 9% and 39% for predicting no change", "least_change_taken_as_resolved": "26%"}, "mean bond length": {"bar": "missed, with an error in a change of 2.7% among films, against a bar of 2% and 22% for predicting no change", "least_change_taken_as_resolved": "4%"}, "mean coordination number": {"bar": "missed, with an error in a change of 13% (15% among films), against a bar of 10% and 69% for predicting no change", "least_change_taken_as_resolved": "17%"}}}, "atoms_in_the_cell": {"Al": 20, "O": 64, "Si": 17}, "density_g_per_cm3": 2.733, "youngs_modulus_gpa": 88.729, "mean_coordination": 4.243, "mean_bond_length_angstrom": 1.725, "formation_energy_ev_per_atom": -3.039, "static_dielectric_constant": 6.733, "refractive_index": 1.584, "tauc_gap_ev": 6.468, "bulk_modulus_gpa": 68.474, "shear_modulus_gpa": 34.551, "electronic_dielectric_constant": 2.478, "hse06_gap_between_levels_at_gamma_ev": 5.606, "failures": [], "structure_from_the_learned_potential": {"cubic_cell_side_angstrom": 10.776, "positions_angstrom": {"Al": [[2.764, 2.524, 4.123], [4.351, 5.422, 10.423], [2.722, 1.761, 1.236], [5.641, 5.919, 5.238], [0.146, 6.496, 5.704], [7.337, 3.375, 6.093], [9.467, 8.87, 6.975], [5.16, 8.435, 10.342], [8.909, 5.809, 7.788], [5.187, 6.986, 2.214], [6.328, 4.283, 8.628], [1.943, 8.413, 5.663], [8.494, 0.362, 1.87], [10.7, 1.776, 10.766], [7.774, 0.505, 7.211], [8.508, 0.442, 4.612], [3.165, 5.504, 4.492], [8.675, 5.598, 4.423], [6.919, 7.468, 8.58], [4.209, 3.881, 7.296]], "O": [[9.337, 5.768, 6.013], [4.798, 10.173, 3.047], [3.707, 9.054, 9.62], [3.72, 1.209, 4.593], [0.142, 8.344, 5.966], [10.184, 1.112, 1.586], [1.713, 3.385, 5.214], [0.333, 8.929, 10.752], [1.441, 9.273, 8.371], [6.704, 7.834, 2.074], [3.333, 8.429, 6.963], [6.996, 5.764, 8.018], [0.42, 2.849, 7.51], [9.222, 1.219, 7.762], [9.666, 2.839, 9.734], [9.748, 9.631, 8.516], [3.134, 0.1, 1.093], [0.135, 6.22, 7.618], [4.591, 4.429, 8.983], [7.582, 1.625, 5.704], [1.001, 7.394, 2.012], [8.195, 7.251, 4.021], [8.493, 7.596, 7.712], [5.009, 5.322, 1.404], [10.514, 6.034, 3.913], [9.329, 8.348, 1.779], [2.239, 4.686, 7.46], [2.149, 5.331, 3.11], [5.745, 7.521, 5.767], [6.83, 0.235, 8.659], [1.414, 2.747, 0.398], [5.033, 10.025, 5.716], [5.564, 10.284, 0.319], [7.973, 1.626, 2.939], [7.007, 8.673, 10.016], [4.328, 8.319, 1.275], [3.947, 3.769, 3.608], [1.705, 1.665, 2.831], [3.17, 2.459, 7.18], [8.435, 10.054, 6.062], [4.656, 6.365, 3.77], [7.061, 3.533, 9.971], [1.96, 6.657, 5.371], [5.947, 3.326, 7.181], [0.796, 4.769, 9.612], [0.316, 4.938, 1.417], [7.028, 4.877, 5.163], [5.701, 8.614, 7.996], [4.245, 5.05, 5.921], [8.977, 5.347, 9.627], [0.581, 0.558, 9.812], [0.652, 9.9, 2.476], [8.093, 0.198, 0.237], [8.794, 3.998, 3.688], [2.693, 9.521, 4.59], [10.231, 0.756, 4.204], [2.796, 5.105, 0.312], [8.108, 9.95, 3.203], [4.123, 2.757, 1.287], [2.43, 6.837, 8.888], [6.375, 3.56, 2.574], [8.654, 3.751, 7.386], [8.664, 3.601, 1.155], [5.373, 6.758, 9.978]], "Si": [[4.834, 3.855, 2.227], [8.533, 4.009, 10.364], [9.696, 2.663, 8.019], [0.275, 9.823, 9.383], [5.019, 8.653, 6.574], [1.389, 5.679, 8.433], [0.763, 5.921, 2.66], [1.374, 4.451, 0.297], [8.055, 8.273, 2.818], [4.025, 10.44, 4.488], [4.395, 9.983, 1.494], [6.966, 10.316, 10.091], [7.955, 3.236, 2.588], [2.762, 8.402, 8.569], [0.368, 0.656, 2.905], [0.136, 8.651, 1.544], [1.81, 3.21, 6.818]]}}, "structure_relaxed_by_dft": {"cubic_cell_side_angstrom": 10.743, "positions_angstrom": {"Al": [[2.753, 2.536, 4.102], [4.333, 5.415, 10.395], [2.716, 1.766, 1.225], [5.626, 5.915, 5.209], [0.137, 6.486, 5.682], [7.304, 3.362, 6.069], [9.42, 8.845, 6.953], [5.151, 8.426, 10.296], [8.878, 5.79, 7.768], [5.179, 6.972, 2.19], [6.299, 4.254, 8.604], [1.926, 8.41, 5.642], [8.475, 0.356, 1.856], [10.664, 1.771, 10.741], [7.713, 0.506, 7.168], [8.468, 0.44, 4.584], [3.156, 5.513, 4.473], [8.648, 5.567, 4.416], [6.896, 7.427, 8.581], [4.178, 3.88, 7.269]], "O": [[9.31, 5.73, 6.002], [4.818, 10.157, 3.048], [3.691, 9.036, 9.593], [3.727, 1.236, 4.574], [0.123, 8.331, 5.936], [10.154, 1.115, 1.589], [1.667, 3.328, 5.199], [0.361, 8.878, 10.712], [1.432, 9.246, 8.322], [6.7, 7.799, 2.03], [3.328, 8.409, 6.931], [6.966, 5.734, 7.997], [0.417, 2.808, 7.517], [9.167, 1.196, 7.739], [9.626, 2.822, 9.711], [9.701, 9.593, 8.501], [3.123, 0.106, 1.098], [0.138, 6.222, 7.592], [4.562, 4.423, 8.955], [7.544, 1.622, 5.675], [1.057, 7.367, 2.025], [8.147, 7.207, 4.009], [8.455, 7.569, 7.691], [5.006, 5.308, 1.394], [10.466, 6.032, 3.898], [9.334, 8.274, 1.781], [2.227, 4.658, 7.419], [2.111, 5.239, 3.129], [5.727, 7.521, 5.727], [6.774, 0.251, 8.616], [1.403, 2.749, 0.406], [5.033, 10.029, 5.724], [5.553, 10.268, 0.317], [7.946, 1.6, 2.946], [7.002, 8.661, 9.986], [4.318, 8.303, 1.274], [3.952, 3.766, 3.603], [1.707, 1.667, 2.822], [3.162, 2.436, 7.169], [8.39, 10.02, 6.034], [4.634, 6.361, 3.744], [7.033, 3.518, 9.954], [1.95, 6.657, 5.337], [5.915, 3.31, 7.156], [0.798, 4.749, 9.571], [0.286, 4.943, 1.4], [7.001, 4.858, 5.136], [5.678, 8.567, 7.988], [4.231, 5.05, 5.897], [8.95, 5.338, 9.607], [0.578, 0.554, 9.786], [0.655, 9.87, 2.467], [8.085, 0.225, 0.218], [8.794, 3.96, 3.703], [2.697, 9.514, 4.577], [10.2, 0.749, 4.206], [2.781, 5.115, 0.33], [8.096, 9.903, 3.176], [4.124, 2.752, 1.271], [2.44, 6.811, 8.854], [6.373, 3.553, 2.569], [8.614, 3.729, 7.37], [8.652, 3.574, 1.165], [5.375, 6.743, 9.954]], "Si": [[4.832, 3.846, 2.221], [8.508, 3.996, 10.346], [9.652, 2.636, 8.002], [0.273, 9.783, 9.353], [5.009, 8.639, 6.56], [1.391, 5.663, 8.395], [0.758, 5.896, 2.656], [1.362, 4.448, 0.297], [8.044, 8.229, 2.797], [4.033, 10.433, 4.482], [4.391, 9.965, 1.498], [6.948, 10.305, 10.05], [7.946, 3.212, 2.598], [2.758, 8.381, 8.532], [0.373, 0.657, 2.908], [0.168, 8.607, 1.541], [1.791, 3.168, 6.799]]}}, "run_times": ["melt and quench on the learned potential PET-MAD-S 1.6 (with VASP's single points, to correct its pressure), 6 runs (96 to 104 atoms): 4,921 to 7,424 s each on 4 vCPUs (AMD EPYC).", "r²SCAN+rVV10 relaxation in VASP, 6 runs (96 to 104 atoms): 183 to 392 s each on 16 vCPUs (AMD EPYC, Intel Xeon).", "r²SCAN response to a field in VASP, 4 runs (101 to 104 atoms): 513 to 1,303 s each on 16 vCPUs (AMD EPYC, Intel Xeon).", "r²SCAN+rVV10 force constants in VASP, 4 runs (101 to 104 atoms): 355 to 579 s each on 16 vCPUs (AMD EPYC).", "r²SCAN+rVV10 elastic constants in VASP, 6 runs (96 to 104 atoms): 469 to 1,072 s each on 16 vCPUs (AMD EPYC, Intel Xeon).", "HSE06 levels in VASP, 4 runs (101 to 104 atoms): 97 to 164 s each on 16 vCPUs (AMD EPYC, Intel Xeon).", "r²SCAN optical spectrum in VASP, 4 runs (101 to 104 atoms): 340 to 608 s each on 16 vCPUs (AMD EPYC).", "r²SCAN response to a field in VASP (again, by damped steps, as the Born charges had missed their sum rule) (104 atoms): 1,266 s on 16 vCPUs (Intel Xeon)."]}